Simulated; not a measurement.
{"formula": "CrVWO6", "space_group": "P-31c", "property": "band gap", "method": {"name": "HSE06, without phonons or spin–orbit coupling, but for the values that name the coupling", "program": "dft", "known_error": "In our tests on 44 magnetic insulators of 3d metals, HSE06 missed the measured gap, mostly an edge of absorption, by 0.7 eV on average, and was usually too wide."}, "notes": ["The least direct gap is taken within one spin.", "HSE06 can hold up moments and open a false gap in a compound that is really a metal, as many with one d electron or a mixed valence are.", "That is with the moments along c, and is only an estimate, since a magnet's band edges may be other states in the two methods.", "The remaining notes are on the crystal's structure and ground state.", "r²SCAN+U can choose the wrong magnetic order, or give one to a crystal that really has none."], "structure": {"cell": {"a": 4.963, "c": 8.836}, "sites": [["Cr", "2c", "1/3", "2/3", 0.25], ["V", "2b", 0, 0, 0], ["W", "2d", "2/3", "1/3", 0.25], ["O", "12i", 0.0104, 0.3435, 0.6306]], "relaxed_in": "r²SCAN+U (U = 1 eV on Cr, 1 eV on V and 3 eV on W)", "starting_structure": "a calculated one from the Alexandria database"}, "values": {"band_gap_eV": 2.05, "gap_type": "indirect", "valence_top_at": "M", "conduction_bottom_at": "Γ", "least_direct_gap_eV": 2.11, "least_direct_gap_at": "M", "band_gap_with_spin_orbit_eV": 2.03, "sizes_of_the_largest_moments_within_atomic_spheres_μB": {"Cr": 2.44, "V": 1.59}}, "ground_state": {"method": "r²SCAN+U", "program": "dft", "energy_above_hull_meV_per_atom": 66, "band_gap_eV": 0.81, "band_gap_with_spin_orbit_eV": 0.79, "magnetic_order": "ferromagnetic"}, "notes_on_the_results": {"notes": ["Both edges belong to the majority spin.", "The gap with spin–orbit coupling is HSE06's, less the 0.02 eV that the coupling takes from the gap in r²SCAN+U on this structure."]}, "run_times": {"this_property": ["HSE06 single point with band energies (18 atoms, 48 k-points, bands at 3 k-points, spin-polarised): 65 s on 16 vCPUs (AMD EPYC)."]}}